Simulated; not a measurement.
{"formula": "EuRu2GeAs", "space_group": "I4mm", "property": "Mössbauer parameters", "of": {"nucleus": "151Eu"}, "method": {"name": "r²SCAN", "program": "dft", "known_error": "In our tests its isomer shifts missed 26 measured ones by 1.3 mm/s on average, of a range of 14."}, "notes": ["The parameters are for atoms at rest. Velocities are for the γ ray of 21.54 keV. The coupling is eQVzz, for the ground level's tabulated quadrupole moment Q of +903 mb (Stone, IAEA, INDC(NDS)-0833, 2021).", "The isomer shift is against EuF₃, from the density at the nucleus by a straight line that is fitted to the measured shifts of 26 sites. It spreads the shifts of Eu(II) about half as widely again as they are measured. For Eu(III) it has held only in oxides and a fluoride. Beside Cl and Br, r²SCAN left that ion partly divalent, and its shift 4 mm/s too low. We haven't compared this nucleus's calculated couplings with measured ones.", "Spin–orbit coupling is left out, which can move the gradients at and beside Eu. In our tests it moved some heavy elements' by next to nothing, and Bi's in Bi₂Se₃ by over half.", "The gradients are those of the magnetic state, whose order, uneven filling of the orbitals or slight distortion can give a site a gradient or an asymmetry that the structure's symmetry forbids.", "In a metal, Eu that is really trivalent or of intermediate valence can come out too nearly divalent, with a shift that is several mm/s too low.", "The remaining notes are on the crystal's structure and ground state.", "r²SCAN puts Eu's filled 4f levels too high, which narrows the gap of a compound of divalent Eu or closes it, and its volume can be 5% too small. It also binds trivalent Eu too weakly, by about 0.6 eV for each Eu atom beyond its usual error, in our test against measurement.", "r²SCAN can choose the wrong magnetic order in a metal."], "caution": "The crystal's structure or ground state is in some doubt; see the notes after the results.", "values": {"sites": {"Eu": {"isomer_shift_mm_per_s": -8.1, "quadrupole_coupling_mm_per_s": -17.9, "Vzz_1e21_V_per_m2": -14.2, "asymmetry": 0, "Vzz_axis": "along c"}}}, "structure": {"cell": {"a": 4.231, "c": 10.294}, "sites": [["Eu", "2a", 0, 0, 0], ["Ru", "4b", 0, 0.5, 0.2479], ["Ge", "2a", 0, 0, 0.364], ["As", "2a", 0, 0, 0.6343]], "relaxed_in": "r²SCAN", "starting_structure": "a calculated one from the Open Quantum Materials Database"}, "ground_state": {"method": "r²SCAN", "program": "dft", "energy_above_hull_meV_per_atom": 0, "magnetic_order": "ferromagnetic", "kind_of_order_is_decided_in_this_method": false}, "notes_on_the_results": {"notes": ["No hyperfine field is given, since in our tests at Eu and Gd its contact part was 3 to 8 times the whole measured field.", "The remaining notes are on the crystal's structure and ground state.", "The magnetic order is undecided, since the lowest states are too close to rank with confidence."]}, "run_times": {"this_property": ["r²SCAN single point with electric field gradients (5 atoms, 4,608 k-points, spin-polarised): 47 s on 16 vCPUs (AMD EPYC).", "r²SCAN single point with electric field gradients (5 atoms, 2,025 k-points, spin-polarised): 71 s on 4 vCPUs (AMD EPYC).", "Together these used 17 vCPU-minutes."]}}